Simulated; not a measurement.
{"formula": "La2SiO4Te", "space_group": "Pbcm", "property": "band gap under pressure", "method": {"name": "r²SCAN, from cells of slightly less and more volume with the shape and atoms relaxed, at 0 K", "program": "dft", "known_error": "In our tests of r²SCAN on nine mostly stiff crystals without moments, the gap's dE/d ln V was on average 1.0 eV from the measured one and its dE/dP 7 meV per GPa, though a soft crystal's error per GPa can be many times that."}, "notes": ["The slopes leave out spin–orbit coupling, which can change them.", "The remaining notes are on the crystal's structure and ground state.", "The gap in r²SCAN is typically 20 to 30% too narrow, by our tests."], "structure": {"cell": {"a": 6.433, "b": 7.373, "c": 11.386}, "sites": [["La", "4c", 0.1114, 0.25, 0], ["La", "4d", 0.3895, 0.5423, 0.25], ["Si", "4c", 0.6131, 0.25, 0], ["O", "8e", 0.2351, 0.5814, 0.0358], ["O", "8e", 0.4547, 0.2273, 0.613], ["Te", "4d", 0.0986, 0.932, 0.25]], "relaxed_in": "r²SCAN", "starting_structure": "a guess, made by putting other elements into another crystal's structure, and relaxing or resizing it with learned potentials"}, "values": {"gap_slope_with_pressure_meV_per_GPa": 18.8, "gap_slope_with_log_volume_eV": -2.02, "least_direct_gap_slope_with_log_volume_eV": -2.47, "hydrostatic_bulk_modulus_GPa": 108}, "ground_state": {"method": "r²SCAN", "program": "dft", "energy_above_hull_meV_per_atom": 0, "band_gap_eV": 2.42, "band_gap_with_spin_orbit_eV": 2.35, "magnetic_order": "none"}, "notes_on_the_results": {"notes": ["With 2% less and more volume (steps of 0.02 in ln V), and the shape and atoms relaxed, the pressure changes by +2.25 and −2.05 GPa, which is a bulk modulus of 108 GPa. Each 1% of volume changes a by 0.23%, b by 0.41% and c by 0.36%.", "The r²SCAN gap changes by +39 meV when squeezed and by −42 meV when stretched, so dE/d ln V is −2.02 eV and dE/dP is 18.8 meV per GPa.", "The least direct gap changes by +49 meV when squeezed and by −50 meV when stretched, so its dE/d ln V is −2.47 eV and its dE/dP is 23.0 meV per GPa."]}, "run_times": {"this_property": ["r²SCAN relaxation in a fixed cell, 6 runs (32 atoms, 90 k-points): from 34 s (3 steps) to 67 s (5 steps) on 16 vCPUs, summing to 4.8 min.", "r²SCAN single point with band energies, 3 runs (32 atoms, 18 k-points, bands at 34 k-points): 13 to 39 s each on 16 vCPUs, summing to 70 s.", "Together these used 95 vCPU-minutes."]}}